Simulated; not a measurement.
{"formula": "LaAlO3", "space_group": "Pm-3m", "property": "Seebeck coefficient against doping and temperature", "of": {"carriers": "electrons"}, "method": {"name": "Boltzmann equation at a constant relaxation time, on r²SCAN's bands with spin–orbit coupling", "program": "The DFT code and BoltzTraP2 26.3.1", "known_error": "In our only tests with gaps over 1 eV in r²SCAN, on three oxides and TiCoSb, whose gaps reach 2.2 eV, it fell short of all 14 measured coefficients, typically by a third."}, "notes": ["BoltzTraP2 interpolated the bands from 146 k-points that symmetry leaves distinct, and misses further points near the edges by about 1 meV.", "Each mass is that of one parabolic band with as many electrons and the same conductivity or Seebeck coefficient.", "While one sign of carrier conducts, the coefficient depends on how the relaxation time changes with energy, and not on its length. The second set of values has scattering in proportion to the density of states, which in doped crystals missed measurements by more, nearly always falling short, and sometimes had the wrong sign.", "The highest power factor is sought among the dopings of 10¹⁷ to 10²¹ per cm³ that give the coefficient the carriers' own sign, and leave the Fermi level within 0.5 eV of the gap.", "Doping only moves the Fermi level in the static crystal's bands, which is crude at 10²¹ per cm³. Phonon drag and polarons are left out, and whether the crystal can be so doped or so heated isn't calculated.", "The remaining notes are on the crystal's structure and ground state.", "A measured crystal that otherwise matches it is reported with a distortion to a lower symmetry, which the calculated one lacks.", "The gap in r²SCAN is typically 20 to 30% too narrow, by our tests."], "structure": {"cell": {"a": 3.787}, "sites": [["La", "1a", 0, 0, 0], ["Al", "1b", 0.5, 0.5, 0.5], ["O", "3c", 0, 0.5, 0.5]], "relaxed_in": "r²SCAN", "starting_structure": "a calculated one from the Materials Project"}, "values": {"net_doping_per_cm3": [1e+18, 1e+19, 1e+20, 1e+21], "seebeck_coefficient_microvolt_per_K": {"300 K": [-480, -285, -114, -29], "600 K": [-571, -374, -187, -56], "900 K": [-626, -428, -236, -82]}, "seebeck_coefficient_with_scattering_by_density_of_states_microvolt_per_K": {"300 K": [-427, -235, -78, -6], "600 K": [-517, -321, -138, -14], "900 K": [-568, -370, -180, -27]}, "conductivity_over_relaxation_time_1e18_per_ohm_m_s": {"300 K": [0.048, 0.48, 4.6, 35], "600 K": [0.045, 0.45, 4.3, 34], "900 K": [0.041, 0.41, 4.0, 31]}, "fermi_level_above_the_conduction_band_bottom_eV": {"300 K": [-0.08, -0.02, 0.08, 0.34], "600 K": [-0.21, -0.09, 0.05, 0.33], "900 K": [-0.38, -0.19, 0.0, 0.31]}, "conductivity_mass_in_electron_masses": {"300 K": [0.59, 0.59, 0.61, 0.81], "600 K": [0.63, 0.63, 0.65, 0.84], "900 K": [0.68, 0.68, 0.7, 0.91]}, "seebeck_mass_in_electron_masses": {"300 K": [0.9, 0.9, 0.91, 0.95], "600 K": [0.91, 0.92, 0.92, 0.95], "900 K": [0.93, 0.93, 0.94, 0.95]}, "highest_power_factor_over_relaxation_time_1e10_W_per_m_K2_s": {"300 K": 6.1, "600 K": 16, "900 K": 27}, "doping_at_that_power_factor_per_cm3": {"300 K": 7e+19, "600 K": 2e+20, "900 K": 3e+20}, "seebeck_coefficient_at_that_power_factor_microvolt_per_K": {"300 K": -136, "600 K": -141, "900 K": -150}, "gap_of_these_bands_eV": 4.01}, "ground_state": {"method": "r²SCAN", "program": "dft", "energy_above_hull_meV_per_atom": 0, "magnetic_order": "none"}, "notes_on_the_results": {"notes": ["The bands have a gap of 4.01 eV, against a gap of 4.02 eV without spin–orbit coupling. r²SCAN puts empty f bands too low and filled ones too high, so these results would be unreliable if the narrow f bands of La lay near a band edge, which this calculation doesn't tell.", "Within 0.3 eV of their bottom, the conduction bands have minima at Γ (one valley, shared by 2 bands)."]}, "run_times": {"this_property": ["r²SCAN+SOC single point with band energies, 3 runs (5 atoms, 256 k-points): from 11 s (bands at 17 k-points) to 27 s (bands at 125 k-points) on 4 vCPUs, summing to 53 s.", "BoltzTraP2, band interpolation and Boltzmann transport (5 atoms, 6 bands, 146 irreducible k-points): 9 s on 4 vCPUs (Intel Xeon).", "BoltzTraP2, band interpolation and search for valleys (5 atoms, 6 bands, 146 irreducible k-points): 3 s on 4 vCPUs (Intel Xeon).", "Together these used 4.3 vCPU-minutes."]}}